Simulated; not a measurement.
{"property": "capture of carriers at a defect's level", "host": "β-Ga₂O₃", "formula": "Ga2O3", "space_group": "C2/m", "defect": "K on a site of Ga", "symbol": "K_Ga", "level": "(-1/-2)", "lies_on": "site 2 of Ga's 2 kinds (6 O at a mean 2.00 Å in the crystal)", "series": ["Capture at the levels of K_Ga in β-Ga₂O₃", "Capture at the (-1/-2) level of K_Ga in β-Ga₂O₃, alone and with a neighbouring defect", "Capture at the (-1/-2) level of defects on a site of Ga in β-Ga₂O₃", "Capture at the (-1/-2) level of K on a cation's site, in several hosts"], "method": "Every value is calculated by DFT, and not measured, in our plane-wave PAW DFT code. Each is under its method's name: the screened hybrid HSE06; DD-r²SCAN, which is r²SCAN with a share of 1/ε∞ = 0.265 of unscreened exact exchange; the middle-range hybrid HISS; or plain r²SCAN, whose gap is too narrow. The cell has 170 sites, on r²SCAN's lattice, with one mean-value k-point and smooth cutoffs centred on 510 eV (HSE06 and HISS) and 540 eV (DD-r²SCAN and r²SCAN). Each charge's start came from a search of many sites, shapes and spins in r²SCAN and HSE06. HSE06 relaxed those starts. To find two states that a downhill path joins, one charge's structure is then given the other charge and relaxed. Each method relaxed both states at those spins, and followed each along the line through the minima, with closed shells kept unpolarised. Lower electronic states were searched for at both minima's structures, and not at the other points. The points take a looser SCF tolerance than the default, which moved a test's energy by under 0.2 meV. Where the carrier leaves its orbital on the defect, the difference of the two curves is extended as a straight line. Levels have Kumagai and Oba's correction (Phys. Rev. B 89, 195205), and count from that method's own band edges. The ions beyond the cell are added, as a second vibration that a point charge displaces, to the relaxation energies, Huang–Rhys factors, light, barriers and cross-sections. Cross-sections follow Alkauskas, Yan and Van de Walle (Phys. Rev. B 90, 075202), on each method's anharmonic curves. All take HSE06's electron–phonon coupling with the bands within 26 meV of the edge, uncorrected for the cell's charge, and a point charge's Sommerfeld factor at HSE06's harmonic mean mass. That analysis is by our own code. There is no spin–orbit coupling, dispersion term, vibrational entropy or narrowing of the gap by vibrations.", "lab_check": {"result": "This kind missed most of the marks that were set before it was compared with measurements. Only its levels passed. The figures are HSE06's, mostly for Si, Ge and GaN, and no gate oxide or silicon nitride was checked.", "levels": "Passed in HSE06 and DD-r²SCAN, and missed in the other two. 55 of 57 were found, and missed by 0.13 eV on average (10% of the gap), and by up to 0.67. DD-r²SCAN's missed by 0.13, HISS's by 0.18 and r²SCAN's by 0.28. Differences within a host missed by 0.14 eV, which is 90% of their mean size, though those over 0.2 eV had the right sign in 93% of pairs. The only three in oxides (Ga₂O₃ and ZnO) were all about 0.4 eV too shallow (34 to 71% of their depth). HSE06's gaps of GaN and AlN are 8% too narrow, and the other hybrids' 5 to 16% too wide. Oxides' gaps may be further off.", "relaxation_energies": "Missed. 20 were too large by 0.17 eV on average (53% of the measured mean), as an offset and not a factor, and the other hybrids' were larger still. In GaN about 0.07 eV of that comes from how the measured ones are defined. Changes within a host were good to 28%, and those over 0.1 eV had the right sign in 96% of pairs. Ten phonon energies were 37% too low, largely as they leave out the ions beyond the cell.", "light": "Missed. All 16 energies were too low, by 0.45 eV on average (17%; DD-r²SCAN's missed by 12% and HISS's by 11%) and by up to 1.3 in ZnO, though changes over 0.2 eV within a host all had the right sign. Ten widths in GaN were within 11% on average, but their order was unreliable.", "cross_sections": "Missed badly. 30 of 44 got a value. The 16 that release under three times their relaxation energy were off by a median factor of 10, and by up to 10⁵. The other 14 were off by a median factor of about 6,000, and by up to 10¹⁰ or more, nearly all too low, as were all 7 at attractive centres.", "barriers": "Missed. The cross-sections' own had a value for only 11, which missed by 0.02 eV on average, or as much as their size. Of the 16 classical barriers on the curves, 8 were under 0.1 eV, and the rest were 0.12 to 2.3 eV. So a high barrier or a small cross-section here doesn't show that the real capture is slow."}, "known_error": "A random sample, of 69 levels of 25 defects, was repeated in HSE06 in a cell about twice as large, at one k-point. In gaps over 2 eV the levels moved by 0.3% of the gap on average, the relaxation energies by 1.5% of their mean and the barriers by 5% of theirs. In narrower gaps those were 1.3%, 7% and 27%, the last mostly in a few cases. Cross-sections typically moved under twofold, but at worst by over 10⁵ (in Ge). By the later, fuller set of those repeats, about one in nine distances between the minima, and one in seven Huang–Rhys factors, moved by 10% or more. Searching 26 crossings in all coordinates changed their barriers by about 20% of their mean, and lowered 5 by over 0.1 eV. In a small cell, VASP's HSE06 repeated 172 sums of the two relaxation energies to 0.3% of their mean in the wider gaps, and to 0.5% in the narrower. In one more it ended in another electronic state, and was 55% higher. A barrier that rests on an extended curve is rough. Searching 47 defects again, with three times the random moves, found a state that was over 0.1 eV lower at 5 of their 154 stable charges (3%), all in oxides.", "definitions": "Q is the mass-weighted distance along the straight line from the higher charge's minimum (x = 0) to the lower's (x = 1). A charge's relaxation energy is its energy at the other's structure above its own minimum. Its phonon energy is from the cell's curvature along Q about that minimum, and its Huang–Rhys factor counts the phonons in its relaxation. A barrier on the curves is the least classical energy at which the two states meet, with the carrier at its band's edge. Tunnelling or a crossing off the line can make a real activation energy far lower, and a repulsive centre's field adds to it. Marcus's is (released − λ)²/4λ, for the mean relaxation energy λ, where the two are within twofold. A capture is inverted if it releases more than the final charge's relaxation energy. Light's energies are vertical ones, between the level and that band's edge. They're given where they lie in the gap and both charges keep the carrier on the defect, and don't show that it glows. A width is at half height, for a Gaussian. It takes one vibration along the line for all those in the cell, and so is narrower than they would give wherever soft and stiff ones both take part. A cross-section is for direct capture by many phonons alone, into one final structure, and is the coefficient over √(3kT/m), with the density-of-states mass. It leaves out capture through excited or hydrogen-like states, other vibrations, Auger capture and light, so a real one can be far larger. The carrier is taken to be in its band, though many oxides trap holes by themselves. A host's atom between the sites, with an empty site beside it, has sometimes just swung aside by about 1 Å, with its bonds whole. A small v is a vacancy.", "notes_with_values_in_HSE06_unless_they_name_another_method": ["In this host HSE06 traps a hole with no defect, about 0.24 eV from its band's edge. So a defect binds one only by as much as its level is deeper than that.", "Some of these results are doubtful; see the notes after them."], "band_gap_eV": {"HSE06": 4.21, "DD-r²SCAN": 5.54, "HISS": 5.39, "r²SCAN": 3.02}, "level_above_valence_band_eV": {"HSE06": 1.6, "DD-r²SCAN": 2.39, "HISS": 2.21, "r²SCAN": 0.87}, "distance_between_the_minima_u½Å": {"HSE06": 2.51, "DD-r²SCAN": 2.57, "HISS": 2.62, "r²SCAN": 2.19}, "longest_move_of_an_atom_Å": {"HSE06": 0.17, "DD-r²SCAN": 0.19, "HISS": 0.19, "r²SCAN": 0.17}, "part_of_each_relaxation_energy_from_ions_beyond_the_cell_eV": 0.3, "states": [{"charge": -1, "net_spin_μB": 1, "structure_in_HSE06": "One K lies 0.30 Å from a 6-fold site of Ga, with 7 O at 2.29 to 2.99 Å.", "relaxation_energy_eV": {"HSE06": 1.0, "DD-r²SCAN": 1.24, "HISS": 1.3, "r²SCAN": 0.53}, "phonon_energy_meV": {"HSE06": 32, "DD-r²SCAN": 33, "HISS": 33, "r²SCAN": 26}, "Huang_Rhys_factor": {"HSE06": 26.0, "DD-r²SCAN": 32.0, "HISS": 34.0, "r²SCAN": 13.0}}, {"charge": -2, "net_spin_μB": 0, "structure_in_HSE06": "One K lies on a 6-fold site of Ga, with 7 O at 2.29 to 3.06 Å.", "relaxation_energy_eV": {"HSE06": 1.3, "DD-r²SCAN": 1.37, "HISS": 1.42, "r²SCAN": 1.03}, "phonon_energy_meV": {"HSE06": 39, "DD-r²SCAN": 40, "HISS": 41, "r²SCAN": 37}, "Huang_Rhys_factor": {"HSE06": 29.0, "DD-r²SCAN": 30.0, "HISS": 31.0, "r²SCAN": 24.0}}], "electron_capture": {"reaction": "K_Ga(-1) + e⁻ → K_Ga(-2)", "centre": "repulsive", "energy_released_eV": {"HSE06": 2.61, "DD-r²SCAN": 3.16, "HISS": 3.18, "r²SCAN": 2.16}, "Marcus's_barrier_eV": {"HSE06": 0.46, "DD-r²SCAN": 0.65, "HISS": 0.61, "r²SCAN": 0.61}, "emitted_light_eV": {"HSE06": 1.31, "DD-r²SCAN": 1.78, "HISS": 1.76, "r²SCAN": 1.13}, "its_width_at_0_K_eV": {"HSE06": 0.58, "DD-r²SCAN": 0.58, "HISS": 0.59, "r²SCAN": 0.57}, "absorbed_light_that_frees_the_carrier_eV": {"HSE06": 3.61, "DD-r²SCAN": 4.4, "HISS": 4.48, "r²SCAN": 2.69}, "direct_multiphonon_cross_section_at_300_K_cm²": {"HSE06": 1.1e-21, "DD-r²SCAN": 3.3e-24, "HISS": 5.7e-24, "r²SCAN": 7.7e-21}, "its_range_among_the_hybrids_in_decades": 2.5, "in_HSE06": {"coupling_eV_per_u½Å": 0.0098, "coupling_taken_at": "K_Ga(-1)", "Sommerfeld_factor_at_300_K": 0.029, "coefficient_at_300_K_cm³_per_s": 2.5e-14, "cross_section_cm²": {"150 K": 4.4e-23, "450 K": 9.9e-21}, "its_activation_energy_near_300_K_eV": 0.14}}, "hole_capture": {"reaction": "K_Ga(-2) + h⁺ → K_Ga(-1)", "centre": "attractive", "energy_released_eV": {"HSE06": 1.6, "DD-r²SCAN": 2.39, "HISS": 2.21, "r²SCAN": 0.87}, "barrier_rests_on_an_extended_curve_in": "HSE06, DD-r²SCAN, HISS and r²SCAN", "barrier_on_the_curves_eV": {"HSE06": 0.08, "r²SCAN": 0.08}, "Marcus's_barrier_eV": {"HSE06": 0.04, "DD-r²SCAN": 0.22, "HISS": 0.13, "r²SCAN": 0.0}, "emitted_light_eV": {"HSE06": 0.59, "DD-r²SCAN": 1.14, "HISS": 0.91, "r²SCAN": 0.33}, "its_width_at_0_K_eV": {"DD-r²SCAN": 0.54, "HISS": 0.56}, "absorbed_light_that_frees_the_carrier_eV": {"HSE06": 2.9, "DD-r²SCAN": 3.76, "HISS": 3.63, "r²SCAN": 1.9}, "doubts_on_the_cross_section": "A value over 1.1e-14 cm² passes what s-wave scattering allows at 300 K, so it only shows that the capture is very fast.", "direct_multiphonon_cross_section_at_300_K_cm²": {"HSE06": 6.6e-14, "DD-r²SCAN": 2.6e-16, "HISS": 4.4e-15, "r²SCAN": 8.4e-14}, "its_range_among_the_hybrids_in_decades": 2.4, "in_HSE06": {"coupling_eV_per_u½Å": 0.016, "coupling_taken_at": "K_Ga(-1)", "Sommerfeld_factor_at_300_K": 56.0, "coefficient_at_300_K_cm³_per_s": 4e-07, "cross_section_cm²": {"150 K": 9.4e-14, "450 K": 6e-14}, "its_activation_energy_near_300_K_eV": -0.01}}, "agreement_between_methods": {"the_level_lies": {"in the gap's lower half": "HSE06, DD-r²SCAN, HISS and r²SCAN"}, "the_lower_barrier_on_the_curves_is": {"the hole's": "HSE06, DD-r²SCAN, HISS and r²SCAN"}, "the_electron's_capture_is": {"inverted": "HSE06, DD-r²SCAN, HISS and r²SCAN"}, "the_hole's_capture_is": {"inverted": "HSE06, DD-r²SCAN, HISS and r²SCAN"}, "range_of_λ_among_the_hybrids_as_percent_of_its_mean": 16}, "atoms_in_HSE06": {"orbital_that_takes_the_carrier": "By Löwdin's projections at x = 0.5 and one k-point, which can make like atoms differ, it has 73% on O2 (mostly p) and 12% on O9 (mostly p), and 2% on the half of the atoms that is furthest from the defect.", "bonds_and_near_distances_that_change_most_Å_from_-1_to_-2": ["Ga1–O2 2.082 → 1.859", "Ga2–O2 1.909 → 1.781", "Ga1–O11 1.988 → 2.107", "O7–K1 2.986 → 3.063", "O9–Ga3 1.971 → 1.902", "Ga2–O8 1.824 → 1.872"], "columns": "atom | place at x = 0, in Å from the defect's middle | move to x = 1, in Å | moments at x = 0 and 1, in μB | Bader charges likewise", "nearest_atoms": ["K1 | 0.00 0.00 0.00 | -0.03 0.05 0.07 | 0.04 0.00 | 0.81 0.79", "O1 | -2.29 0.05 -0.06 | -0.03 0.00 -0.01 | 0.00 0.00 | -1.35 -1.35", "O2 | 0.66 -1.94 -1.15 | -0.06 -0.01 0.07 | 0.78 0.00 | -0.81 -1.34", "O3 | 0.59 2.02 -1.08 | 0.01 0.01 -0.01 | 0.00 0.00 | -1.34 -1.34", "O4 | 2.12 0.03 1.15 | 0.00 0.01 0.02 | 0.00 0.00 | -1.35 -1.34", "O5 | -0.14 -1.73 1.78 | 0.00 -0.01 0.02 | 0.00 0.00 | -1.34 -1.34", "O6 | -0.14 1.79 1.76 | 0.01 0.04 0.03 | 0.01 0.00 | -1.34 -1.34", "O7 | -1.08 0.05 -2.79 | -0.01 0.00 -0.03 | 0.01 0.00 | -1.33 -1.34", "Ga1 | -0.04 -3.12 0.42 | 0.03 0.08 -0.12 | 0.01 0.00 | 2.04 2.04", "Ga2 | -0.16 -1.52 -2.82 | 0.05 -0.01 0.16 | 0.01 0.00 | 1.96 1.95", "O8 | 1.23 -1.47 -4.00 | -0.01 0.00 0.03 | 0.00 0.00 | -1.35 -1.35", "O9 | 2.72 -2.98 -2.08 | 0.16 -0.04 -0.05 | 0.12 0.00 | -1.28 -1.34", "O10 | 2.88 3.12 -2.13 | 0.01 0.00 0.00 | 0.00 0.00 | -1.33 -1.33", "O11 | -0.19 -4.59 1.74 | 0.01 0.01 -0.03 | 0.00 0.00 | -1.35 -1.35", "Ga3 | 3.08 -4.52 -3.26 | 0.03 -0.01 -0.01 | 0.00 0.00 | 2.05 2.05"]}, "curves_in_HSE06": {"columns": "x | Q in u½Å | the cell's energy in eV above its own minimum, of K_Ga(-1) | of K_Ga(-2). Brackets mark a point that the curve leaves out, as one charge's electrons are changing their state there or before it, and a dash one that wasn't obtained.", "points": ["-1.87 | -4.68 | 2.606 | (6.712)", "-1.37 | -3.43 | 1.399 | 4.885", "-0.89 | -2.22 | 0.595 | 3.260", "-0.42 | -1.06 | 0.136 | 1.938", "0.00 | 0.00 | 0.000 | 1.007", "0.25 | 0.63 | 0.049 | 0.584", "0.50 | 1.25 | 0.198 | 0.269", "0.75 | 1.88 | 0.440 | 0.070", "1.00 | 2.51 | (0.705) | 0.000", "1.36 | 3.40 | (0.980) | 0.158", "1.69 | 4.24 | – | 0.625", "2.01 | 5.04 | – | 1.429", "2.32 | 5.82 | – | 2.637"]}, "host_crystal": {"primitive_cell_Å": ["0.0000 3.0398 0.0000", "-1.3888 0.0000 5.6410", "6.1283 -1.5199 0.0022"], "supercell_matrix": [[-2, -2, -1], [-4, 1, 0], [1, -1, -2]], "nearest_image_Å": 12.6, "means_over_directions_in_r²SCAN": {"optical_permittivity": 3.78, "static_permittivity": 11.0, "mean_longitudinal_optical_phonon_meV": 80}, "masses_of_one_band_and_valley_in_HSE06": {"electron": {"density_of_states": 0.27, "harmonic_mean": 0.27}, "hole": {"density_of_states": 3.7, "harmonic_mean": 3.6}}}, "notes_on_the_results": {"notes_with_values_in_HSE06_unless_they_name_another_method": ["K_Ga(-1) is never the lowest charge (a negative U), by at least 0.04 eV: 0 and -2 are equal at 1.64 eV from the valence band's edge.", "In HSE06 the carrier changes its orbital on the defect between the minima. The curves keep to one orbital, so barriers beyond that change are less sure."]}, "run_times": ["HSE06 relaxation and search for lower electronic states in our DFT code, 3 runs (170 atoms): 21 to 32 s each on one H100.", "HSE06 in our DFT code: both charges' relaxations, the points of both curves, and the searches for lower electronic states (170 atoms): 210 s on one H100.", "HSE06 relaxation of the perfect supercell, and band edges in the primitive cell, in our DFT code (170 atoms): 19 s on one H200.", "HSE06 electron–phonon couplings with the band edges in our DFT code (170 atoms): 179 s on one H100.", "DD-r²SCAN in our DFT code: both charges' relaxations, the points of both curves, and the searches for lower electronic states (170 atoms): 285 s on one H100.", "DD-r²SCAN relaxation of the perfect supercell, and band edges in the primitive cell, in our DFT code (170 atoms): 17 s on one H200.", "HISS in our DFT code: both charges' relaxations, the points of both curves, and the searches for lower electronic states (170 atoms): 262 s on one H100.", "HISS relaxation of the perfect supercell, and band edges in the primitive cell, in our DFT code (170 atoms): 51 s on one H200.", "r²SCAN in our DFT code: both charges' relaxations, the points of both curves, and the searches for lower electronic states (170 atoms): 1,367 s on 32 vCPUs (AMD EPYC 9755).", "r²SCAN relaxation of the perfect supercell, and band edges in the primitive cell, in our DFT code (170 atoms): 20 s on 32 vCPUs (AMD EPYC)."]}